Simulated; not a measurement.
{"formula": "Cs8O3Br2", "space_group": "C2/m", "property": "band gap", "method": {"name": "HSE06, without phonons or spin–orbit coupling, but for the values that name the coupling", "program": "dft", "known_error": "In our tests on 150 semiconductors to which it gave 1 to 4 eV, HSE06 missed the measured gap by 0.3 eV on average, and was up to about 1 eV too narrow in ionic ones."}, "notes": ["Coordinates of k are in the reciprocal axes of the conventional cell."], "structure": {"cell": {"a": 16.802, "b": 8.494, "c": 7.585, "beta": 106.71}, "sites": [["Cs", "4i", 0.0965, 0, 0.3973], ["Cs", "4i", 0.3854, 0, 0.5006], ["Cs", "8j", 0.0923, 0.2255, 0.8804], ["O", "2a", 0, 0, 0], ["O", "4h", 0, 0.26, 0.5], ["Br", "4i", 0.268, 0, 0.8285]], "relaxed_in": "r²SCAN+rVV10", "starting_structure": "a calculated one from the Alexandria database"}, "values": {"band_gap_eV": 2.17, "gap_type": "indirect", "valence_top_at": "zone-boundary point k = (0.5, 0.5, 0)", "conduction_bottom_at": "Γ", "least_direct_gap_eV": 2.21, "least_direct_gap_at": "Γ", "band_gap_with_spin_orbit_eV": 2.16}, "ground_state": {"method": "r²SCAN+rVV10", "program": "dft", "energy_above_hull_meV_per_atom": 59, "band_gap_eV": 1.29, "magnetic_order": "none"}, "notes_on_the_results": {"notes": ["The gap with spin–orbit coupling is HSE06's, less the 0.01 eV that the coupling takes from the gap in r²SCAN on this structure."]}, "run_times": {"this_property": ["HSE06 single point with band energies (13 atoms, 32 k-points, bands at 3 k-points): 54 s on 32 vCPUs (Intel Xeon).", "r²SCAN single point, 2 runs (13 atoms): 19 s (24 k-points) and 58 s (80 k-points) on 4 vCPUs (Intel Xeon).", "r²SCAN single point with band energies, 2 runs (13 atoms, 24 k-points): 16 s (bands at 64 k-points) and 48 s (bands at 27 k-points) on 16 vCPUs (Intel Xeon).", "r²SCAN single point with band energies (13 atoms, 24 k-points, bands at 15 k-points): 53 s on 4 vCPUs (Intel Xeon).", "r²SCAN+SOC single point with band energies (13 atoms, 24 k-points, with a search for the band edges over many further k-points): 33 s on 16 vCPUs (Intel Xeon).", "Together these used 63 vCPU-minutes.", "Of these, the runs added for a study of the band edges with spin–orbit coupling (methods run: r²SCAN, r²SCAN+SOC) used 35 vCPU-minutes.", "A calculation may also rest on runs that weren't added for it."]}}